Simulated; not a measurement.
{"formula": "Si2ON2", "space_group": "Cmc2_1", "property": "relaxed structure and ground state", "method": {"name": "r²SCAN+D4", "program": "dft", "in_general": "The crystal is relaxed with density functional theory in a plane-wave PAW code, using r²SCAN+D4, with spin. That is r²SCAN, a meta-GGA functional, with the D4 correction for dispersion forces. DFT starts from a learned potential's guess (PET-MAD or PET-OMat) where that lies near the starting structure, and from the starting structure too where the guess goes far. A few collinear magnetic orders are tried wherever a moment survives, and the relaxation keeps the starting symmetry unless such an order lowers it. All this is at 0 K, for perfectly ordered crystals, without zero-point energy, spin–orbit coupling or a Hubbard U. D4 adds an attraction between pairs of atoms, whose strength goes by their elements, their numbers of neighbours and their estimated charges, and a term for triples. For many elements the pairs' strength can change abruptly with the number of neighbours, which put steps of up to 40 meV per atom in the energies of their measured crystals as we scaled the cells. Such steps turned up with Be, Na, Mg, K, Ca, Cr, Mn, Fe, Co, Ni, Rb, Sr, Tc, Ru, Pd, In, Sn, Cs, Ba, Eu, Re, Os, Tl and Pb, though seldom with some of them. Smaller ones, of up to about 7 meV per atom, also turned up with some of the other elements, most often Mo and W."}, "structure": {"cell": {"a": 8.863, "b": 5.48, "c": 4.843}, "sites": [["Si", "8b", 0.1764, 0.1516, 0], ["O", "4a", 0, 0.2156, 0.0539], ["N", "8b", 0.2167, 0.1246, 0.6544]], "relaxed_in": "r²SCAN+D4", "starting_structure": "a measured one from the Crystallography Open Database", "before_relaxation": {"space_group": "Cmc2_1", "cell": {"a": 8.872, "b": 5.492, "c": 4.849}, "sites": [["Si", "8b", 0.1768, 0.1511, 0], ["O", "4a", 0, 0.2127, 0.0515], ["N", "8b", 0.219, 0.1229, 0.6548]]}}, "values": {"volume_Å3_per_atom": 11.76, "density_g_per_cm3": 2.83, "formation_energy_eV_per_atom": -1.875, "band_gap_eV": 5.69, "least_direct_gap_eV": 5.69, "magnetic_order": "none"}, "measured": ["Measured at an unlisted temperature: a = 8.872 Å, b = 5.492 Å and c = 4.849 Å (Sjöberg et al., Acta Crystallographica C, 1991; COD 2000185). The relaxed volume is 0.4% smaller. In the measured cell, the relaxed fractional coordinates put every atom within 0.03 Å of its measured place."], "notes_on_the_results": {"notes": ["Relaxed Si₂ON₂: space group Cmc2_1, 10 atoms in the primitive cell, 11.76 Å³ per atom, 2.83 g/cm³", "Neighbours: Si has 1 O at 1.62 Å and 3 N (2 at 1.72 and 1 at 1.73 Å) [SiON₃ tetrahedron]. O has 2 Si at 1.62 Å (149° apart). N has 3 Si (2 at 1.72 and 1 at 1.73 Å). The shortest Si–Si distance is 2.94 Å.", "Formation energy: −1.875 eV per atom, from Si (space group Fd-3m), O₂ molecules and N₂ molecules.", "Magnetism: no moments survive from a start with parallel spins.", "Band gap (r²SCAN+D4): 5.69 eV, direct, at Γ."]}, "run_times": {"this_calculation": ["r²SCAN+D4 single point, 2 runs (10 atoms): 7 s (72 k-points, spin-polarised) and 7 s (360 k-points) on 4 vCPUs (AMD EPYC).", "r²SCAN+D4 relaxation (10 atoms, 72 k-points, 6 steps): 10 s on 4 vCPUs (AMD EPYC).", "r²SCAN+D4 single point with band energies, 2 runs (10 atoms, 96 k-points): 7 s (bands at 4 k-points) and 11 s (bands at 100 k-points) on 4 vCPUs (AMD EPYC).", "Together these used 2.8 vCPU-minutes."]}}